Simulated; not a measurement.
{"reaction": "SiH2(py) → SiH2 + pyridine", "what": "Loss of py from dihydrido(pyridine)silicon as a neutral molecule, in the gas", "ligands": {"py": "pyridine"}, "about": "Each species is calculated as one uncharged molecule in vacuum, in its lowest form found, whatever its form in a real solid, liquid or vapour. Molecules are chosen to fill series, and some have never been made.", "series": ["Loss of py from MH2(py) as a neutral molecule, in the gas", "Loss of L from SiH2L as a neutral molecule, in the gas"], "method": {"program": "The DFT code, in Gaussian basis sets, with all electrons and scalar relativity (X2C).", "structures": "Shapes, conformers and spins were searched with the learned potential OrbMol-v2. The lowest few of each spin were then relaxed in PBE0-D3(BJ), which also gave the harmonic vibrations. That used x2c-TZVPPall on C and H, and the energies' basis on other atoms.", "energies": "Single points on those structures, each with a search for lower electronic states, in x2c-TZVPPall (quadruple zeta from K on) with added diffuse functions, and with no counterpoise correction. Open shells are unrestricted, and so is a singlet where that lowers it. Each species has the spin that is lowest in ωB97M-V, which is the main method. ωB97M(2) is a double hybrid.", "CCSD(T)": "On restricted Hartree–Fock orbitals, in x2c-TZVPPall, plus MP2's change on going to x2c-QZVPPall with added diffuse functions. Hf to Hg instead have cc-pwCVTZ-PP and cc-pwCVQZ-PP, with core potentials. The valence is correlated, with any shells just under it, and the rest is frozen. It isn't extrapolated to a complete basis.", "thermal_terms": "An ideal gas at 1 bar, of rigid rotors with PBE0-D3(BJ)'s unscaled harmonic vibrations. The entropy of modes under about 100 cm⁻¹ is damped by Grimme's formula. Only one conformer counts, so entropies and free energies of floppy molecules are rough. All the methods share these terms, and the spin–orbit shift.", "charges_and_bond_orders": "Intrinsic charges and spin populations come from the DFT code's own form of intrinsic atomic orbitals, and bond orders are Wiberg–Mayer indices in similar orbitals.", "spin_orbit_coupling": "Only degenerate radicals' first-order lowering is counted, from their PBE0 orbitals, or for a free atom from the DFT code's built-in PBE atom."}, "check_against_measurements": "This reaction counts as unchecked, as the check had too few cases like it. On 25 measured binding enthalpies of neutral ligands (mostly CO on transition metals, and amines and ethers on group 13), ωB97M-V is off by a mean of 13 kJ/mol (12%), and misses the marks that were set beforehand.", "check_of_the_search": "Of 139 random reactions that were searched again, with 2.5 times the effort and other random starts, 0 of 263 species and 2 of 32 saddles came out over 4 kJ/mol lower. The largest fall in a barrier was 41 kJ/mol (13%). The reaction enthalpies moved by a mean of 0.1 kJ/mol (0.04%). That leaves out 1 whose repeat hadn't ended.", "products_less_reactants": {"enthalpy_at_298_K_kJ_per_mol": {"ωB97M-V": 124.7, "PBE0-D3(BJ)": 146.9, "r²SCAN-D4": 154.3, "ωB97M(2)": 128.7, "CCSD(T)": 125.3}, "agreement": "The 5 values agree on its sign. They span 30 kJ/mol, or 24% of ωB97M-V's.", "its_parts_kJ_per_mol": {"ωB97M-V electronic energy": 135.8, "spin–orbit shift": 0.0, "PBE0-D3(BJ) zero-point energy": -14.4, "heating to 298 K": 3.3}, "PBE0-D3(BJ)_entropy_at_298_K_J_per_mol_K": 147, "ωB97M-V_Gibbs_energy_at_1_bar_kJ_per_mol": {"298 K": 81, "500 K": 50, "700 K": 21}, "D3(BJ)_dispersion's_part_of_PBE0's_value_kJ_per_mol": 10.4}, "the_broken_bond_in_PBE0-D3(BJ)": {"ligand": "py", "distances_Å": {"Si–N": 1.931}, "bond_order": 0.65, "relaxed_force_constant_N_per_m": 137, "ligand's_intrinsic_charge_e": 0.24, "ligand's_Bader_charge_e": -0.09, "electronic_energy_to_part_the_unrelaxed_fragments_kJ_per_mol": 161, "their_relaxation_afterwards_kJ_per_mol": {"the rest": -1, "the ligand": -2}}, "ceilings_on_the_rate": {"method": "A rough ceiling, as no path was searched: the equilibrium constant, times the rate at which the two products would rejoin if every collision of hard spheres 5 Å across did so, and at most kT/h. A barrier to rejoining, a change of spin or the need to line up makes the real rate lower, perhaps by powers of ten. It's the forward rate alone, in the high-pressure limit, so a small molecule at a reactor's pressure can be far slower, and a surface far faster. The rates aren't checked against measurements, and an error of 10 kJ/mol changes one 8-fold at 300 °C. The methods share their entropies, whose error can be tenfold too, and isn't in the spread.", "200 °C": {"log10_of_the_rate_per_s": {"ωB97M-V": 3.9, "PBE0-D3(BJ)": 1.5, "r²SCAN-D4": 0.6, "ωB97M(2)": 3.5, "CCSD(T)": 3.8}, "spread_across_methods_in_powers_of_ten": 3.3, "in_ωB97M-V": {"set_by": "the products' parting", "ΔH_kJ_per_mol": 124, "log10_of_the_prefactor_of_exp(−ΔH/RT)_per_s": 17.5}}, "300 °C": {"log10_of_the_rate_per_s": {"ωB97M-V": 6.3, "PBE0-D3(BJ)": 4.3, "r²SCAN-D4": 3.6, "ωB97M(2)": 5.9, "CCSD(T)": 6.2}, "spread_across_methods_in_powers_of_ten": 2.7, "in_ωB97M-V": {"set_by": "the products' parting", "ΔH_kJ_per_mol": 122, "log10_of_the_prefactor_of_exp(−ΔH/RT)_per_s": 17.4}}, "400 °C": {"log10_of_the_rate_per_s": {"ωB97M-V": 7.9, "PBE0-D3(BJ)": 6.2, "r²SCAN-D4": 5.6, "ωB97M(2)": 7.6, "CCSD(T)": 7.9}, "spread_across_methods_in_powers_of_ten": 2.3, "in_ωB97M-V": {"set_by": "the products' parting", "ΔH_kJ_per_mol": 121, "log10_of_the_prefactor_of_exp(−ΔH/RT)_per_s": 17.3}}}, "species": [{"species": "SiH2(py)", "name": "dihydrido(pyridine)silicon", "formula": "C5H7NSi", "spin": "singlet", "starts_relaxed": {"by the learned potential": 40, "by DFT, until clearly higher": 1}, "in_PBE0-D3(BJ)": {"bonds_to_the_centre": [{"ligand": "H", "count": 2, "distances_Å": {"Si–H": 1.52}, "bond_order": 0.95, "relaxed_force_constant_N_per_m": 234, "ligand's_intrinsic_charge_e": -0.14}, {"ligand": "py", "count": 1, "distances_Å": {"Si–N": 1.931}, "bond_order": 0.65, "relaxed_force_constant_N_per_m": 137, "ligand's_intrinsic_charge_e": 0.24}], "angles_degrees": {"H–Si–H": [96], "H–Si–N": [91]}, "centre's_charge_e": {"intrinsic": 0.04, "Bader": 1.47}, "dipole_moment_D": 6.09, "highest_filled_level_eV": -5.04, "orbital_gap_eV": 3.0, "zero_point_energy_kJ_per_mol": 279.1, "entropy_at_298_K_J_per_mol_K": 342, "strongest_harmonic_infrared_bands_[cm⁻¹,km/mol]": [[744, 62], [936, 134], [1498, 42], [2024, 264], [2034, 236]], "atoms_Å": "Si 0.000 0.000 0.000; H -0.763 0.919 0.941; H -0.451 0.676 -1.285; C 2.317 1.344 -0.994; C 3.527 1.999 -0.934; C 3.988 2.463 0.289; C 3.202 2.249 1.411; C 2.003 1.585 1.278; N 1.561 1.134 0.095; H 1.911 0.968 -1.924; H 4.094 2.145 -1.843; H 4.934 2.983 0.364; H 3.508 2.597 2.388; H 1.352 1.396 2.122"}}, {"species": "SiH2", "name": "silylene", "formula": "H2Si", "spin": "singlet", "spins_tried": ["singlet", "triplet"], "starts_relaxed": {"by the learned potential": 14, "by DFT, until clearly higher": 6}, "in_PBE0-D3(BJ)": {"bonds_to_the_centre": [{"ligand": "H", "count": 2, "distances_Å": {"Si–H": 1.525}, "bond_order": 0.98, "relaxed_force_constant_N_per_m": 239, "ligand's_intrinsic_charge_e": -0.12}], "angles_degrees": {"H–Si–H": [91]}, "centre's_charge_e": {"intrinsic": 0.23, "Bader": 1.36}, "dipole_moment_D": 0.16, "highest_filled_level_eV": -6.89, "orbital_gap_eV": 3.77, "zero_point_energy_kJ_per_mol": 30.5, "entropy_at_298_K_J_per_mol_K": 208, "strongest_harmonic_infrared_bands_[cm⁻¹,km/mol]": [[1009, 74], [2042, 479]], "atoms_Å": "Si 0.000 0.000 0.000; H -1.239 -0.856 0.246; H 0.580 -1.053 -0.939"}}, {"species": "pyridine", "name": "pyridine", "formula": "C5H5N", "smiles": "c1ccncc1", "spin": "singlet"}], "run_times": ["search over shapes, conformers and spins, with the learned potential OrbMol-v2, 3 runs (3 to 14 atoms): 11 to 49 s each on 4 vCPUs (AMD EPYC).", "PBE0-D3(BJ) relaxations and vibrations, in the DFT code, 3 runs (3 to 14 atoms): 23 to 137 s each on 4 vCPUs (AMD EPYC, Intel Xeon).", "single points in four functionals, with PBE0's charges and bond orders, in the DFT code, 3 runs (3 to 14 atoms): 11 to 181 s each on 4 vCPUs (AMD EPYC).", "CCSD(T) in a triple-zeta basis, and MP2 in a quadruple-zeta one, in the DFT code, 2 runs (11 to 14 atoms): 17 to 69 s each on 16 vCPUs (AMD EPYC).", "CCSD(T) in a triple-zeta basis, and MP2 in a quadruple-zeta one, in the DFT code (3 atoms): 5 s on 4 vCPUs (AMD EPYC).", "PBE0-D3(BJ) single points of the two unrelaxed fragments, in the DFT code (3 atoms): 10 s on 4 vCPUs (AMD EPYC)."]}